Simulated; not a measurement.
{"formula": "MoPt2Zn", "space_group": "P4/mmm", "property": "electric field gradients and quadrupole couplings", "method": {"name": "r²SCAN", "program": "dft", "known_error": "These runs use the DFT code's usual PAW data, as the ground state did."}, "notes": ["The gradients are for atoms at rest. Vzz is the tensor's principal value of largest size. A coupling is the size of eQVzz/h, for the isotope's tabulated quadrupole moment Q (Stone, IAEA, INDC(NDS)-0833, 2021).", "Spin–orbit coupling is left out, which can move the gradients at and beside Pt. In our tests it moved some heavy elements' by next to nothing, and Bi's in Bi₂Se₃ by over half.", "We haven't compared a gradient at Pt with measurement, so the known error doesn't cover it.", "The gradients are those of the magnetic state, whose order, uneven filling of the orbitals or slight distortion can give a site a gradient or an asymmetry that the structure's symmetry forbids. Where it makes a site's atoms differ, the largest is given. An NQR line leaves out the hyperfine field of that order, which would split it."], "caution": "Some of these results are doubtful; see the notes after them.", "structure": {"cell": {"a": 2.773, "c": 7.641}, "sites": [["Mo", "1a", 0, 0, 0], ["Pt", "2h", 0.5, 0.5, 0.2556], ["Zn", "1b", 0, 0, 0.5]], "relaxed_in": "r²SCAN", "starting_structure": "a calculated one from the Alexandria database"}, "values": {"sites": {"Mo": {"Vzz_1e21_V_per_m2": -1.36, "asymmetry": 0.0, "isotope": "95Mo", "quadrupole_coupling_size_MHz": 0.725, "highest_NQR_line_MHz": 0.218}, "Pt": {"Vzz_1e21_V_per_m2": 6.89, "asymmetry": 0.0, "Vzz_axis": "along c"}, "Zn": {"Vzz_1e21_V_per_m2": -1.47, "asymmetry": 0.0, "isotope": "67Zn", "quadrupole_coupling_size_MHz": 4.34, "highest_NQR_line_MHz": 1.3}}}, "ground_state": {"method": "r²SCAN", "program": "dft", "energy_above_hull_meV_per_atom": 24, "magnetic_order": "antiferromagnetic", "kind_of_order_is_decided_in_this_method": false}, "notes_on_the_results": {"notes": ["By Löwdin's projections in the DFT code, Pt's d orbitals hold 9.03 electrons, and dxy + dx²−y² − (dxz + dyz)/2 − dz² is −0.06, with z along the axis of Vzz. These counts move charge from anions to cations, so they compare only between sites with like neighbours, and to about 0.03 electron. A positive imbalance makes Vzz more positive, but uneven p orbitals, which aren't counted, often outweigh it.", "The gradient at Pt is what is left of large parts that cancel.", "At Mo and Zn, a coarser mesh of k-points may change the gradient by up to a quarter, or by 0.04 × 10²¹ V/m² where it is small.", "The remaining notes are on the crystal's structure and ground state.", "The magnetic order is undecided, since the lowest states are too close to rank with confidence. Only some starts reach its moments, and DFT often gives such a metal moments that the real one lacks, so this one's may not be real."]}, "run_times": {"this_property": ["r²SCAN single point with electric field gradients (8 atoms, 3,388 k-points, spin-polarised): 66 s on 16 vCPUs (Intel Xeon).", "r²SCAN single point with electric field gradients on a coarser k-mesh as a check (8 atoms, 1,536 k-points, spin-polarised): 94 s on 4 vCPUs (Intel Xeon).", "r²SCAN single point (8 atoms, 1,728 k-points, spin-polarised): 28 s on 16 vCPUs (AMD EPYC).", "Together these used 31 vCPU-minutes."]}}